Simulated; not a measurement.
{"property": "how strain changes a hop's barrier", "host": "polar Hf0.5Zr0.5O2 with its cations ordered", "formula": "HfZrO4", "defect": "an interstitial Zn", "symbol": "Zn_i", "method": "Plane-wave PAW DFT, in a supercell of 144 sites with one k-point away from Γ, Gaussian smearing of 0.01 eV and no symmetry, at 0 K and without vibrations, dispersion or spin–orbit coupling. The starts are the lowest form and the highest saddle of the lowest path for long-range travel that a search with elastic bands had found in r²SCAN, without strain and with an older build. r²SCAN relaxed the atoms to 0.005 eV/Å without strain, and to 0.01 at each strain of the series. The saddle, to twice those forces, came from a minimum-mode search that tested its curvature and order once but not its ends, and was mostly followed by relaxations across that mode and our own Newton steps along it. HSE06 and PBEsol each moved the atoms again, without strain. Each method has its own lattice and elastic constants, and its cutoff's middle is 570 eV in r²SCAN, 510 eV in HSE06 and 510 eV in PBEsol. Each relaxed cell was searched for lower electronic states. A strained one starts from the unstrained structure and magnetic order, so another form may come lower under strain. Dipoles come from the stress less the perfect supercell's, averaged over the defect's own symmetry. Charged formation energies have Kumagai and Oba's correction, with r²SCAN's static permittivity and its slope in the strain. Their dipoles take the band edge's own slope, in place of the program's estimated offset. A barrier is a plain difference of energies.", "known_error": "This kind missed its check against measurements. The main methods missed five measured migration volumes, all small, by 93% of their mean size on average. Only one was in a host with a gap, germanium, where r²SCAN has the right sign but over twice the size. No saddle's anisotropy was checked. A migration volume can depend on the supercell's size, mostly in oxides and Ge. In r²SCAN a larger supercell changed 13 of 77 migration volumes by over 10% and 0.5 Å³, with a median of 19% among those. Ten of them were among the 32 in oxides, and two among the five in Ge.", "definitions": "Strain and stress are positive in tension. The conventional cell's a lies along x and its b in the plane of x and y, and tensors are listed as xx, yy, zz, yz, xz and xy. The elastic dipole is minus the formation energy's slope in the strain, with the atoms' chemical potentials fixed. The relaxation volume is that energy's slope in the pressure, where 1 Å³ is 6.24 meV/GPa. It's the crystal's change of volume at a fixed number of sites. An atom's listed neighbours are only its nearest, and may leave out bonds that are over about a tenth longer. A charged defect's values depend on where its electrons go, and have the Fermi level tied to the valence band's top unless they name the conduction band. Where a strain splits either edge, dipoles and slopes take its mean. The barrier is the saddle's energy over the lowest form's, which needn't lie beside it, and leaves out the defect's formation. The migration dipole is the saddle's less the mean over the lowest form's orientations, and a positive migration volume means that pressure raises the barrier. Under biaxial strain the crystal is a film on the named plane with a free face, and under uniaxial stress a bar along the named direction with free sides, both by linear elasticity.", "notes": ["Another saddle on the path lay within 0.15 eV of this one, and could become the highest under strain.", "Another form lay within 0.15 eV of the lowest, and could fall below it under strain.", "This charge needn't be the stable one at a given Fermi level.", "Without strain, one such path runs only along one line, or any equivalent one, and the search found none as low that spreads further."], "host_crystal": {"space_group": "Pc", "a_b_c_Å": {"r²SCAN": [5.265, 5.051, 5.078], "HSE06": [5.256, 5.046, 5.072], "PBEsol": [5.242, 5.034, 5.056]}, "β_in_r²SCAN_degrees": 90.2, "volume_per_atom_Å3": {"r²SCAN": 11.25, "HSE06": 11.21, "PBEsol": 11.12}, "bulk_modulus_GPa": {"r²SCAN": 214, "HSE06": 215, "PBEsol": 215}, "elastic_constants_in_r²SCAN_GPa": {"C11": 374, "C12": 143, "C13": 108, "C15": -1, "C22": 404, "C23": 130, "C25": 3, "C33": 395, "C35": 2, "C44": 92, "C46": -2, "C55": 89, "C66": 130}, "band_gap_eV": {"r²SCAN": 4.47, "HSE06": 5.63, "PBEsol": 3.93}, "gap_under_pressure_meV_per_GPa": {"r²SCAN": 13.0, "HSE06": 10.9, "PBEsol": 14.0}}, "lowest_form": {"charge": 2, "net_spin_μB": 0, "structure_in_r²SCAN": {"point_group_within_0.1_Å": "1", "in_words": "One Zn lies between the sites, with 5 O at 1.86 to 2.05 Å and 2 Hf at 2.57 to 2.65 Å.", "nearest_atoms_Å": ["Zn 0.00 0.00 0.00", "O -1.36 -0.82 -0.97", "O 0.97 1.31 1.06", "O 0.62 1.30 -1.44", "O 0.07 -1.33 1.56", "O 1.35 -1.31 -0.81", "Hf 2.54 0.35 -0.17", "Hf -0.43 -2.61 -0.20"]}, "Bader_charges_and_volumes_in_r²SCAN": "Zn +1.23 e and 7.7 Å³; the perfect host's Hf +2.73 e and 9.8 Å³; the perfect host's O -1.36 e and 12.0 Å³; the perfect host's Zr +2.70 e and 9.9 Å³", "elastic_dipole_eV": {"r²SCAN": [24.2, 11.8, 13.0, -0.9, -1.7, 1.5], "HSE06": [26.9, 12.9, 15.0, -1.4, -2.4, 1.4], "PBEsol": [21.8, 11.0, 11.8, -0.6, -1.7, 1.4]}, "relaxation_volume_Å3": {"r²SCAN": 12.5, "HSE06": 14.1, "PBEsol": 11.1}, "relaxation_volume_with_the_Fermi_level_at_the_conduction_band_Å3": {"r²SCAN": 16.7, "HSE06": 17.6, "PBEsol": 15.6}}, "saddle": {"charge": 2, "net_spin_μB": 0, "structure_in_r²SCAN": {"point_group_within_0.1_Å": "1", "in_words": "One Zn lies between the sites, with 3 O at 1.80 to 1.83 Å, 1 Hf at 2.47 Å and 1 Zr at 2.58 Å. The host's other largest moves are Hf by 0.43 Å, Zr by 0.40 Å and O by 0.39 Å.", "nearest_atoms_Å": ["Zn 0.00 0.00 0.00", "O -1.25 1.18 0.52", "O 1.73 0.47 0.37", "O -0.12 -1.77 -0.45", "Hf 1.34 -0.87 -1.88", "Zr -2.19 -0.68 1.17"]}, "Bader_charges_and_volumes_in_r²SCAN": "Zn +1.16 e and 8.7 Å³", "elastic_dipole_eV": {"r²SCAN": [28.2, 11.9, 13.3, 8.1, -4.6, 0.1], "HSE06": [29.2, 12.2, 14.5, 8.4, -5.4, -0.1], "PBEsol": [26.6, 11.2, 11.8, 7.7, -3.6, 0.3]}, "relaxation_volume_Å3": {"r²SCAN": 13.7, "HSE06": 14.5, "PBEsol": 12.4}, "relaxation_volume_with_the_Fermi_level_at_the_conduction_band_Å3": {"r²SCAN": 17.9, "HSE06": 18.0, "PBEsol": 16.9}}, "hop": {"largest_moves_between_its_ends": "Zn by (-1.5, 0.0, -2.5) Å", "barrier_eV": {"r²SCAN": 1.65, "HSE06": 1.71, "PBEsol": 1.55}, "migration_dipole_eV": {"r²SCAN": [4.0, 0.1, 0.3, 8.1, -3.0, 0.1], "HSE06": [2.3, -0.6, -0.4, 8.4, -3.0, -0.1], "PBEsol": [4.8, 0.3, 0.0, 7.7, -2.0, 0.3]}, "migration_volume_Å3": {"r²SCAN": 1.2, "HSE06": 0.4, "PBEsol": 1.3}, "slopes_of_the_barrier": {"meV_per_%_of_biaxial_strain": {"(0 0 1)": {"r²SCAN": -39, "HSE06": -19, "PBEsol": -51}}, "meV_per_%_of_strain_under_uniaxial_stress": {"[1 0 0]": {"r²SCAN": -39, "HSE06": -25, "PBEsol": -47}}}, "classical_rates_with_an_assumed_prefactor_of_1e13_per_s": {"at_400_°C": {"log10_of_hops_per_s": {"r²SCAN": 0.6, "HSE06": 0.2, "PBEsol": 1.4}, "factor_at_1_GPa_of_pressure": {"r²SCAN": 0.88, "HSE06": 0.95, "PBEsol": 0.87}, "range_of_the_methods_in_decades": 1.2}}}, "agreement_of_the_methods": "Each of the defect's volumes and slopes has 3 methods. Of the 7 that aren't close to zero, they agree on every sign, and their range is a median 21% of the largest size.", "series_in_r²SCAN": {"hydrostatic_pressure": {"volume_change_%": [-1.5, 0.0, 1.5], "pressure_GPa": [3.35, 0.0, -3.07], "lowest_form": {"mean_distance_from_Zn_to_its_5_nearest_O_Å": [1.978, 1.988, 2.013]}, "saddle": {"mean_distance_from_Zn_to_its_3_nearest_O_Å": [1.809, 1.818, 1.827]}, "barrier_eV": [1.677, 1.651, 1.636]}, "biaxial_strain_on_(0 0 1)": {"strain_%": [-2.0, -1.0, 0.0, 1.0, 2.0], "stress_GPa": [-10.07, -4.84, 0.0, 4.34, 8.03], "volume_change_per_unit_strain": 1.4, "lowest_form": {"mean_distance_from_Zn_to_its_5_nearest_O_Å": [1.976, 1.981, 1.988, 2.012, 2.038]}, "saddle": {"mean_distance_from_Zn_to_its_3_nearest_O_Å": [1.8, 1.807, 1.818, 1.831, 1.849]}, "barrier_eV": [1.724, 1.693, 1.651, 1.626, 1.662]}, "uniaxial_stress_along_[1 0 0]": {"strain_%": [-1.0, 0.0, 1.0], "stress_GPa": [-3.23, 0.0, 3.01], "volume_change_per_unit_strain": 0.53, "lowest_form": {"mean_distance_from_Zn_to_its_5_nearest_O_Å": [1.987, 1.988, 1.992]}, "saddle": {"mean_distance_from_Zn_to_its_3_nearest_O_Å": [1.812, 1.818, 1.824]}, "barrier_eV": [1.694, 1.651, 1.62]}}, "run_times": ["r²SCAN relaxation and search for lower states of the perfect supercell, in the DFT code (144 atoms): 185 s on 8 vCPUs (AMD EPYC).", "r²SCAN relaxation and search for lower states, in the DFT code (145 atoms): 419 s on 8 vCPUs (AMD EPYC).", "r²SCAN relaxations and searches for lower states under strain of the perfect supercell, in the DFT code, 3 runs (144 atoms): 378 to 863 s each on 8 vCPUs (AMD EPYC).", "r²SCAN relaxations and searches for lower states under strain, in the DFT code (145 atoms): 2,578 s on 8 vCPUs (AMD EPYC).", "r²SCAN saddle search and search for lower states, in the DFT code (145 atoms): 821 s on 8 vCPUs (AMD EPYC).", "r²SCAN saddle searches and searches for lower states under strain, in the DFT code (145 atoms): 5,660 s on 8 vCPUs (AMD EPYC).", "HSE06 relaxation and search for lower states of the perfect supercell, in the DFT code (144 atoms): 38 s on one H100.", "HSE06 relaxation and search for lower states, in the DFT code (145 atoms): 36 s on one H200.", "HSE06 saddle search and search for lower states, in the DFT code (145 atoms): 50 s on one H200.", "PBEsol relaxation and search for lower states of the perfect supercell, in the DFT code (144 atoms): 92 s on 8 vCPUs (AMD EPYC).", "PBEsol relaxation and search for lower states, in the DFT code (145 atoms): 164 s on 8 vCPUs (AMD EPYC).", "PBEsol saddle search and search for lower states, in the DFT code (145 atoms): 193 s on 8 vCPUs (AMD EPYC)."]}